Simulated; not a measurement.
{"formula": "SrPt2O4", "space_group": "I4_1/a", "property": "orbital make-up of the electronic states", "method": {"name": "r²SCAN, with Löwdin's projections of the states", "program": "our DFT code", "known_error": "In our tests on 61 crystals, our DFT code and VASP agreed within 0.05 eV on a centre and 1 point on a share nine times in ten, but another choice of orbitals often changes a share by 10 to 60% of itself, and typically moves a centre by 0.1 eV, or by 0.3 for an early metal's d and 0.7 for a metal's p."}, "notes": ["Our DFT code projects the states on free atoms' orbitals, made orthogonal by Löwdin's method, and our own script averages over energy, so counts and shares are approximate.", "A shell's centre is the mean energy of the middle 80% of its filled states, over all its element's atoms, and its marks are the means around their 10% and 90% points. Its count includes its share of the bonds, so a formally empty shell has one too.", "What a shell has below the lowest energy that is counted, as in the 2s bands of N, O and F, is left out, so its count can be short.", "Energies are from the Fermi level, and states are counted down to −12 eV. A shell may have gaps between its marks, so its centre is a mean and needn't be a level. Weight in a distant band can pull a mark far out, and the centre too.", "Densities of states are of both spins, and are converged to about 5%, except beside narrow peaks and in dips. Those at the Fermi level are averaged over about 0.1 eV, so beside a steep edge they take in its tail.", "The rest of the states lies in shells that aren't named, such as most elements' outer s, or in no orbital, as between the atoms. Most metals' empty p shells aren't projected on, so their neighbours' counts and shares take in part of that weight.", "The empty d shell of Sr is projected on for the shares, and not for the counts.", "The d shell of Sr is wide enough to take in part of the neighbours' states, so its weight at the Fermi level can be too high.", "These states are calculated without spin–orbit coupling, which would split Pt 5d."], "caution": "The crystal's structure or ground state is in some doubt; see the notes after the results.", "values": {"filled_shells": {"Pt 5d": {"electrons_per_atom": 8.0, "centre_eV": -3.32, "lower_mark_eV": -6.6, "upper_mark_eV": -0.7}, "O 2p": {"electrons_per_atom": 5.0, "centre_eV": -3.88, "lower_mark_eV": -6.8, "upper_mark_eV": -0.9}}, "states_at_the_fermi_level_per_eV_per_atom": 0.48, "mean_states_per_eV_per_atom_in_ranges_from_the_fermi_level": {"−1.5 to 0 eV": 0.82, "−0.3 to 0 eV": 0.56, "0 to 0.3 eV": 0.62, "0 to 1.5 eV": 0.19}, "shares_at_the_fermi_level_percent": {"Pt 5d": 51, "O 2p": 43, "Sr 4d": 1, "the rest": 5}, "states_at_the_fermi_level_per_eV_per_atom_of_its_element": {"Sr 4d": 0.041, "Pt 5d": 0.87, "O 2p": 0.37}}, "structure": {"origin_choice": 2, "cell": {"a": 5.99, "c": 10.421}, "sites": [["Sr", "4a", 0, 0.25, 0.125], ["Pt", "8d", 0, 0, 0.5], ["O", "16f", 0.1546, 0.0298, 0.3331]], "relaxed_in": "r²SCAN", "starting_structure": "a calculated one from the Alexandria database"}, "ground_state": {"method": "r²SCAN", "program": "our DFT code", "energy_above_hull_meV_per_atom": 36, "magnetic_order": "none"}, "notes_on_the_results": {"notes": ["Within 1.5 eV of the Fermi level the density of states, per eV and atom and averaged over about 0.1 eV, is highest (1.21) at −1.10 eV. It stays above half of that from −2.03 to −0.58 eV, which reaches beyond those 1.5 eV. Within 1.5 eV of the Fermi level it is lowest (0.000) at the upper end of that range.", "The remaining notes are on the crystal's structure and ground state.", "The crystal lies 36 meV per atom above another structure of this formula, one built by analogy with a form of PbPt₂O₄, in space group P-1."]}, "run_times": {"this_property": ["Our DFT code, r²SCAN single point with density of states, 2 runs (14 atoms, 7×7×7 k-mesh, 13×13×13 k-mesh for the density of states): 27 to 31 s each on 16 vCPUs (AMD EPYC).", "Of these, the runs added for the analysis of the shells (methods run: r²SCAN) used 7.2 vCPU-minutes.", "Of these, the runs added for the analysis of the Fermi level (methods run: r²SCAN) used 8.3 vCPU-minutes.", "A calculation may also rest on runs that weren't added for it."]}}